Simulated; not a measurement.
{"formula": "(O2)RuF5", "space_group": "Immm", "property": "Bader charges", "method": {"name": "r²SCAN+rVV10, with Bader's analysis of the density", "program": "our DFT code", "known_error": "In our tests on over 100 crystals, our DFT code's and VASP's mean charges of an element differed by 0.01 e in the median, and by about 0.3 e at most, in perchlorates, where our DFT code's match a calculation with all the electrons."}, "notes": ["Sites are numbered by element in the order of the structure's list, and are given only where an element's atoms differ by 0.05 e or more.", "A Bader charge is not an oxidation state: in a salt it's usually smaller, and in an alloy it also counts how the atoms share the space.", "Our own script averages the atoms' charges, and gives any maximum of the density on a bond between two like atoms of a non-metal or metalloid to those atoms.", "Electrons between the atoms, as in an electride, count as an atom's unless the density has a maximum there.", "The remaining notes are on the crystal's structure and ground state.", "r²SCAN+rVV10 can give a metal moments that are too large, or that the real one lacks, and can choose the wrong order."], "caution": "The crystal's structure or ground state is in some doubt; see the notes after the results.", "structure": {"cell": {"a": 3.974, "b": 7.338, "c": 8.197}, "sites": [["Ru", "2a", 0, 0, 0], ["O", "4f", 0.3504, 0.5, 0], ["F", "2b", 0, 0.5, 0.5], ["F", "8l", 0, 0.1776, 0.1585]], "relaxed_in": "r²SCAN+rVV10", "starting_structure": "a calculated one from the Alexandria database"}, "values": {"mean_charges_e": {"Ru": 2.48, "O": 0.07, "F": -0.52}, "charges_of_unlike_sites_e": {"F1": -0.6, "F2": -0.51}, "mean_basin_volumes_Å3": {"Ru": 9.7, "O": 15.1, "F": 15.3}}, "ground_state": {"method": "r²SCAN+rVV10", "program": "our DFT code", "energy_above_hull_meV_per_atom": 67, "magnetic_order": "antiferromagnetic"}, "notes_on_the_results": {"notes": ["The basins leave out 3% of the cell, where the density is under 0.001 electrons per bohr³.", "The remaining notes are on the crystal's structure and ground state.", "The crystal's O₂ or O₃ groups have unpaired electrons, which r²SCAN+rVV10 spreads into a band. The superoxides of K, Rb and Cs are really insulators (Kováčik et al., 2012, arXiv:1206.1423), and this crystal may well be one too.", "The ground state leaves out spin–orbit coupling, which is strong on Ru, and can change or remove the moments, and with them the order and any gap."]}, "run_times": {"this_property": ["Our DFT code, r²SCAN+rVV10 single point with Bader charges (16 atoms, 540 k-points, spin-polarised): 59 s on 16 vCPUs (AMD EPYC)."]}}